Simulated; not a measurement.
{"property": "adsorption energy", "adsorbate": "B2H6", "adsorbate_name": "diborane", "adsorbate_formula": "H6B2", "surface": "bare NiSi(010), in the setting Pnma, whose b is the shortest axis", "series": ["Adsorption of B2H6 on bare silicides and aluminides, changing the compound"], "definition": "The energy of the slab with one adsorbate, less those of the relaxed clean slab and the free adsorbate, so that a negative one means binding. It has no zero-point, thermal or spin–orbit term.", "method": "Plane-wave PAW DFT, with a dipole correction and Gaussian smearing of 0.2 eV, extrapolated to none. r²SCAN+rVV10 relaxed the slabs at a cutoff of 570 eV with a shifted 2×2 mesh, and their energies are single points with a shifted 3×3 mesh. rev-vdW-DF2, vdW-DF2 and RPBE each relaxed the lowest structure and its references again, with no search of its own (so a looser form may be lower in it) and with the slab scaled to its own lattice, at 510 eV (570 for vdW-DF2). The free adsorbate is in a box, at Γ with 0.01 eV of smearing. The DFT code's cutoffs are the middle of a smooth edge, and its single points have its search for lower electronic states. The slab's runs have no spin.", "slab": "The slab was cut from the bulk crystal, with 5 atomic layers. The lowest 2 are held at the bulk's places. Its cell has 40 Ni and 40 Si, and one adsorbate on one side, which is 0.89 per nm².", "search": "The learned potential PET-MAD with D3 and another learned potential proposed poses from 240 starts and 48 further moves. DFT took a few steps in 13 trials, and went on to relax 6. The search was for the whole molecule, and didn't look for its reactions, whose products may lie much lower. Starts were put in contact, so a barrier may lie between the gas and a structure here.", "known_errors": "This sort of face wasn't checked against measurements. On others r²SCAN+rVV10 mostly bound small adsorbates too strongly, with mean errors of 23% for atoms, radicals and CO on bare metals, 31% for other molecules there and 41% on bare conducting compounds. Against the RPA on its own structures, on Cu, Ru, Mo and TiN, r²SCAN+rVV10 bound molecules more strongly by 0.42 eV on average (44%, in 38 cases), and atoms and radicals by 0.45 eV (12%, in 17). rev-vdW-DF2 did so by 21% and 13%. In 70 random cases, two searches that were at least as thorough as this one differed by over 0.05 eV in five (by up to 1.2 eV, or about 50%), and in a sixth only one of them found a minimum with the molecule whole. So a lower structure is missed in a few per cent or more. In 25 cases, 1.3 to 2 times the area moved the energy by 0.02 eV on average (1%), and 0.19 at most. On ten metallic faces two more held layers moved CO's and O's energies by 0.06 eV on average (2%), and by 0.13 at most.", "notes": ["This five-layer slab takes a (1×2) distortion of up to 0.5 Å, which is calculated and not a measured one, and an adsorbate can change it.", "The energies here count from a higher, metastable form."], "adsorption_energy_eV": {"r²SCAN+rVV10": -0.86, "rev-vdW-DF2": null, "vdW-DF2": 0.15, "RPBE": -0.14}, "why_null": {"rev-vdW-DF2": "In that functional the slab distorted far from the adsorbate, so its energy isn't that of binding alone."}, "agreement": "The functionals disagree on the sign, which is negative only in r²SCAN+rVV10 and RPBE. They span 1.01 eV, or 117% of r²SCAN+rVV10's value.", "lower_product_from_another_start": {"about": "So in r²SCAN+rVV10 the whole adsorbate is at best metastable. The barrier to this wasn't calculated and may be high, and other products may lie lower.", "binding": "It is split into B2H5 (bonded to the surface's Ni and Si) and H (bonded to the surface's Si). Within the adsorbate 1 B–H bond opened.", "energy_from_the_same_zero_eV": {"r²SCAN+rVV10": -1.33, "rev-vdW-DF2": null, "vdW-DF2": -0.56, "RPBE": -0.55}, "why_null": {"rev-vdW-DF2": "In that functional the slab distorted far from the adsorbate, so its energy isn't that of binding alone."}}, "in_r²SCAN+rVV10": {"geometry": {"about": "A bond here is a distance within 0.4 Å of the sum of two covalent radii, or 0.3 Å with H.", "binding": "2 of its H are each bonded to 1 Ni of the surface; 1 of its B is bonded to 2 Ni of the surface. Within the slab 2 Ni–Si and 1 Si–Si bonds opened and 1 Ni–Si and 3 Si–Si bonds formed.", "bonds_to_the_surface": {"adsorbate H (which had bonds to 1 B) to surface Ni": {"ang": [1.58, 1.6], "bond_index_ICOBI": [0.15, 0.11]}, "adsorbate B (which had bonds to 4 H) to surface Ni": {"ang": [2.14, 2.21], "bond_index_ICOBI": [0.26, 0.23]}}, "height_of_its_lowest_B_over_the_outermost_Ni_and_Si_ang": 1.82, "its_most_changed_bonds_free_and_adsorbed_ang": {"B–H": [[1.188, 1.303], [1.188, 1.285], [1.313, 1.373], [1.313, 1.298]]}, "largest_move_in_the_slab_but_for_H_ang": {"Si": 3.0}, "shortest_distance_to_its_periodic_images_ang": 7.95}, "parts_of_the_energy_eV": {"straining_the_slab": 0.58, "straining_the_adsorbate": 0.78, "joining_the_two_in_those_shapes": -2.22}, "rVV10's_term_within_the_whole_eV": -0.2, "bader_charges_e": {"net_on_the_adsorbate's_atoms": -0.1, "at_its_closest_bonds_before_and_after": {"adsorbate H (which had bonds to 1 B)": [-0.61, -0.47], "adsorbate B (which had bonds to 4 H)": [1.89, 1.53], "surface Ni": [-0.28, -0.14]}}, "dipole_of_the_free_adsorbate_debye": 0.0, "work_function_clean_and_covered_eV": [4.81, 4.62], "d_band_centre_of_the_clean_site_from_the_fermi_level_eV": {"Ni": -1.93}, "other_relaxed_structures": [{"binding": "2 of its H are each bonded to 1 Ni of the surface; 1 of its B is bonded to 2 Ni of the surface. Within the slab 2 Ni–Si and 1 Si–Si bonds opened and 1 Ni–Si and 3 Si–Si bonds formed.", "closest_bonds": ["adsorbate H (which had bonds to 1 B) to surface Ni, 1.60 Å", "adsorbate B (which had bonds to 4 H) to surface Ni, 2.14 Å"], "energy_from_the_same_zero_eV": -0.8}, {"binding": "1 of its H is bonded to 1 Ni of the surface.", "closest_bonds": ["adsorbate H (which had bonds to 1 B) to surface Ni, 1.73 Å"], "energy_from_the_same_zero_eV": -0.52}], "structure": {"about": "In Å, from the slab's nearest atom, with z along the outward normal.", "cell_ang": [[10.179, 0.0, 0.0], [0.0, 11.095, 0.0], [0.0, 0.0, 28.0]], "adsorbate": ["B -1.16 -0.45 1.74", "H -2.18 -1.22 1.67", "H -1.43 0.76 2.19", "H 0.06 -0.73 1.40", "B -1.19 0.25 3.38", "H -0.20 0.78 3.79", "H -0.87 -0.94 2.99", "H -2.21 0.21 3.99"], "nearest_atoms_of_the_slab": ["Ni 0.00 0.00 0.00", "Ni -2.61 -0.93 0.15", "Si -3.74 -2.97 0.57", "Ni 2.47 -1.00 -0.22", "Si -0.69 2.40 -0.13", "Si -3.36 1.29 -0.16", "Si 1.89 1.27 -0.17", "Si 0.80 -1.85 -1.47", "Si -1.59 -0.08 -1.70", "Ni -5.16 -0.14 -0.22", "Si -4.01 -1.68 -1.57", "Ni 0.13 -4.10 -1.58"]}}, "as_the_other_functionals_relaxed_it": {"vdW-DF2": {"lattice_longer_by_percent": 4.0, "binding": "Its H is near enough to the surface's Ni for a long or partial bond. Within the slab 2 Ni–Si bonds opened and 2 Si–Si bonds formed.", "distance_from_its_H_to_Ni_ang": 1.92, "clean_slab's_largest_move_from_r²SCAN+rVV10's_scaled_one_ang": 0.5}, "RPBE": {"lattice_longer_by_percent": 1.8, "bond_from_its_H_to_Ni_ang": 1.63}}, "orbital_levels_from_the_vacuum_eV": {"about": "An empty level within 1.2 eV of the vacuum is left out.", "r²SCAN+rVV10": {"free_adsorbate": {"highest_filled": -8.14, "lowest_empty": -1.6}}}, "runs_below": "They are those on the slab with its adsorbate, and any that ran out of memory. The references' had like inputs, and are left out with their warnings. The first steps were stopped after six on purpose, which the DFT code can call a failure.", "run_times": ["relaxations with a learned potential, and not DFT (88 atoms): 25 s on one shared H100.", "search for poses with the learned potential PET-MAD-S 1.6.0 and D3 (88 atoms): 766 s on 16 vCPUs (AMD EPYC).", "r²SCAN+rVV10 first steps from several poses in the DFT code, 4 runs (88 atoms): 631 to 928 s each on 8 vCPUs (AMD EPYC).", "r²SCAN+rVV10 relaxation, 4 runs (88 atoms): 99 to 318 s each on 8 vCPUs (AMD EPYC).", "r²SCAN+rVV10 single point, 4 runs (88 atoms): 382 to 1,042 s each on 8 vCPUs (AMD EPYC).", "rev-vdW-DF2 relaxation, 2 runs (88 atoms): 190 to 324 s each on 8 vCPUs (AMD EPYC).", "rev-vdW-DF2 single point, 2 runs (88 atoms): 117 to 135 s each on 8 vCPUs (AMD EPYC).", "vdW-DF2 relaxation, 2 runs (88 atoms): 358 to 1,304 s each on 8 vCPUs (AMD EPYC).", "vdW-DF2 single point, 2 runs (88 atoms): 119 to 135 s each on 8 vCPUs (AMD EPYC).", "RPBE relaxation, 2 runs (88 atoms): 133 to 171 s each on 8 vCPUs (AMD EPYC).", "RPBE single point, 2 runs (88 atoms): 105 to 123 s each on 8 vCPUs (AMD EPYC)."]}